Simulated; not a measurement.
{"formula": "MgV2O6", "space_group": "C2/m", "property": "large polarons", "method": {"name": "r²SCAN, by Fröhlich's model and Feynman's solution of it, from the band masses, the Born charges and the vibrations at Γ", "program": "dft", "known_error": "In our tests on six simple semiconductors and halides, the electrons' coupling lay within 20% of the value that follows from measurements in five (listed by Devreese, arXiv:cond-mat/0004497) and was half of it in CuCl (whose measured phonon we took from memory), and holes, edges of d or f bands and compounds of Pb, Bi or Po weren't tested."}, "notes": ["Masses are in electron masses, at the polar phonons' energy from each band edge, and α is the Fröhlich coupling. The model leaves out short-range forces, which can trap a carrier whatever its α.", "Here k is in the reciprocal vectors of the cell that is given.", "The remaining notes are on the crystal's structure and ground state.", "A real form can lie above another if it is made at high pressure or temperature. DFT can also misrank two forms, as r²SCAN puts rutile above anatase, and hcp Co above bcc.", "In our tests on thirteen oxides of pentavalent V, the gap in r²SCAN was from 13% narrower than the measured one to 30% wider, and more often wider."], "caution": "The crystal's structure or ground state is in some doubt; see the notes after the results.", "values": {"electron_frohlich_coupling": 3.41, "electron_polaron_binding_meV": 278, "electron_polaron_mass_m_e": 9.6, "hole_frohlich_coupling": 2.9, "hole_polaron_binding_meV": 243, "hole_polaron_mass_m_e": 4.5, "mean_longitudinal_polar_phonon_meV": 80}, "structure": {"cell": {"a": 9.327, "b": 3.439, "c": 6.785, "beta": 111.56}, "sites": [["Mg", "2a", 0, 0, 0], ["V", "4i", 0.1953, 0, 0.6597], ["O", "4i", 0.0418, 0, 0.7268], ["O", "4i", 0.3084, 0, 0.4363], ["O", "4i", 0.3489, 0, 0.8853]], "relaxed_in": "r²SCAN", "starting_structure": "a calculated one from the Open Quantum Materials Database"}, "ground_state": {"method": "r²SCAN", "program": "dft", "energy_above_hull_meV_per_atom": 13, "magnetic_order": "none"}, "notes_on_the_results": {"notes": ["ε∞ is 4.67 and ε₀ is 14.2, and 1/ε∞ − 1/ε₀, as a mean over directions, is 0.142. The longitudinal polar modes that screen most lie between 39 and 123 meV. One mean stands for them only roughly.", "Electrons, at a point near k = (0.57, 0.4, −0.59): the conductivity mass is 3.8, and α uses ⟨√m⟩² = 3.1. Summed over the polar modes, α is 3.41, and with a mean phonon of 78 meV the length √(ħ/2mω) is 4.0 Å. The polaron is bound by 278 meV, and its mass is 9.6. With the band's anisotropy, the coupling adds to the polaron's mass, to first order, as α = 4.19 would in a round band. By direction and band, the masses run from about 1.2 to 12 or more, so one mass stands for them only roughly. So heavy a carrier, with so short a length, may really be a small polaron, which this model doesn't describe. Many carriers would lie further from the edge than the band was followed, so the conductivity mass and the polaron's mass are rough. The band is no ellipsoid, and by a rough estimate its warping could change the polaron's mass by a tenth to a fifth. Another valley at a point near k = (0, 0, 0.5), 0.14 eV further from the gap, is left out. At 0.47 Å⁻¹ from this edge the band is still within 0.03 eV of it, so these carriers' values are rough.", "Holes, at a point near k = (0.47, 0.36, 0.34): the conductivity mass is 2.2, and α uses ⟨√m⟩² = 2.4. Summed over the polar modes, α is 2.90, and with a mean phonon of 81 meV the length √(ħ/2mω) is 4.5 Å. The polaron is bound by 243 meV, and its mass is 4.5. With the band's anisotropy, the coupling adds to the polaron's mass, to first order, as α = 3.48 would in a round band. By direction and band, the masses run from about 1.2 to 9.1 or more, so one mass stands for them only roughly. So heavy a carrier, with so short a length, may really be a small polaron, which this model doesn't describe.", "Each band within 0.12 eV of an edge is calculated out to 0.4 Å⁻¹ from it, and interpolated smoothly between the calculated directions. The conductivity mass is from the carriers' mean squared speed in those bands, by Boltzmann's weights. Their kT is set to two fifths of the phonons' energy, so that a parabolic band's current would be carried at that energy.", "For the coupling and the range of masses, a band is taken as a parabola in each direction, which understates α and the polaron's mass where it flattens further out. Where it doesn't reach the phonons' energy, the parabola is fitted where it comes nearest to that, and is rough. In the coupling, a split-off band counts by its Boltzmann factor at 300 K, or is left out if it's over 0.04 eV away and flat in some direction. A polaron's mass is the conductivity mass times the factor that Feynman's whole solution gives for the ellipsoid that best fits its band.", "The remaining notes are on the crystal's structure and ground state.", "The crystal's relaxation began in space group P-1 with 9 atoms in the primitive cell, and ended within 0.03 Å of the higher symmetry of space group C2/m.", "The crystal lies 13 meV per atom above another structure of this formula, one built by analogy with a form of NiV₂O₆, in space group C2/c."]}, "run_times": {"this_property": ["r²SCAN DFPT Γ-point phonons, permittivity and Born charges with their ground state (9 atoms, 108 k-points, further k-points of its own for the field's response): 21 s on 16 vCPUs (Intel Xeon).", "r²SCAN single point with band energies, 2 runs (9 atoms, 108 k-points, bands at 393 k-points): 7 to 13 s each on 16 vCPUs (Intel Xeon).", "r²SCAN single point with band energies, 6 runs (9 atoms, 108 k-points): from 4 s (bands at 1 k-point) to 13 s (bands at 15 k-points) on 4 vCPUs (Intel Xeon), summing to 52 s.", "Together these used 14 vCPU-minutes."]}}